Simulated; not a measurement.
{"formula": "SrPtGe", "space_group": "P2_13", "property": "phonon-limited electrical resistivity", "method": {"name": "Harmonic phonons and their coupling to the electrons by linear response in PBEsol, with spin–orbit coupling, and then the Boltzmann equation, whose result our own script scales to the converged plasma energy", "program": "dft", "known_error": "In our tests on 16 heavy metals it gave 0.6 to 1.3 times the measured resistivities, and typically 0.85 times."}, "notes": ["The mesh of phonons stands for a supercell 11 Å wide. The electrons' smearing of 0.4 eV, with which the phonons were calculated, can hide a weak charge-density wave. For the sums over the Fermi surface, the phonons and their coupling were interpolated onto a much denser mesh.", "The wire is a square one along an edge of the cubic cell, whose walls scatter every electron diffusely. Wires in other directions may differ: in our two tests on cubic metals, they gave up to 7% more in NiAl, and about twice as much in ReO₃.", "In our tests on 19 superconductors, which were without spin–orbit coupling, λ in PBEsol missed the value inferred from experiment by a factor of 1.4 on average.", "It's in PBEsol since we don't run r²SCAN's linear response with spin–orbit coupling."], "caution": "Some of these results are doubtful; see the notes after them.", "values": {"resistivity_300K_microohm_cm": 34, "resistivity_rise_300K_percent_per_K": 0.35, "resistivity_77K_microohm_cm": 6.8, "resistivity_of_8nm_wire_along_best_of_three_axes_300K_microohm_cm": 70, "current_weighted_mean_free_path_300K_nm": 12, "drude_lifetime_300K_fs": 22, "electronic_thermal_conductivity_by_wiedemann_franz_300K_W_per_m_K": 21, "plasma_energy_eV": 2.6, "root_mean_square_fermi_speed_1e6_m_per_s": 0.56, "states_of_both_spins_at_fermi_level_per_eV_per_atom": 0.19, "electron_phonon_coupling_lambda": 0.2, "transport_electron_phonon_coupling": 0.19, "phonon_energy_below_which_half_of_the_transport_coupling_lies_meV": 11, "phonon_energy_below_which_half_of_the_resistivity_at_77K_lies_meV": 8.6}, "structure": {"cell": {"a": 6.627}, "sites": [["Sr", "4a", 0.1176, 0.1176, 0.1176], ["Pt", "4a", 0.8336, 0.8336, 0.8336], ["Ge", "4a", 0.4156, 0.4156, 0.4156]], "relaxed_in": "r²SCAN", "starting_structure": "a calculated one from the Materials Project"}, "ground_state": {"method": "r²SCAN", "program": "dft", "energy_above_hull_meV_per_atom": 0, "magnetic_order": "none"}, "notes_on_the_results": {"notes": ["The values aren't for the structure given, but for the one to which it relaxes again in PBEsol without spin–orbit coupling, where its volume is 1.8% smaller.", "In μΩ cm, the resistivity is 1207 times the transport coupling, λ_tr, over the square of the plasma energy in eV, times 0.98 for how fully 300 K excites the phonons, and times 1.00 for the rest: the current favours the states that scatter least, and the bands change within kT of the Fermi level. The rise with temperature and the value at 77 K are by Ziman's formula, which at 77 K lay 10 to 80% above the full Boltzmann equation in our tests.", "The mean free path isn't scaled to the converged plasma energy, and its convergence with the mesh for the Fermi surface wasn't checked. With an eighth of the points on the mesh for the Fermi surface, the resistivity comes out within 1%, and the wire's differs by under 1%. The full mesh's density of states is within 3% of the converged one. The phonons' own mesh wasn't refined. At q = (0.5, 0, 0) and q = (0.5, 0.5, 0.5) in the reciprocal axes of the cell that is given, where a distortion would double the primitive cell, the phonons are merely interpolated, so an instability there could be missed."]}, "run_times": {"this_property": ["PBEsol single point, 2 runs (12 atoms): 6 s (32 k-points) and 23 s (432 k-points) on 4 vCPUs (AMD EPYC).", "PBEsol relaxation (12 atoms, 128 k-points, 5 steps): 19 s on 4 vCPUs (AMD EPYC).", "PBEsol+SOC DFPT electron–phonon coupling with its ground state, Boltzmann resistivity and Eliashberg equations (12 atoms, 108 k-points, 4-point q-mesh, 2,048-point fine k- and q-mesh): 62 min on 60 vCPUs (Intel Xeon).", "Together these used 62 vCPU-hours."]}}